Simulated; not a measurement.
{"formula": "CdIn2SnAs4", "space_group": "I-42m", "property": "surface energy and work function", "of": {"face": "(0 0 1)", "terminations": ["half a plane of As, with CdSn at 1.50 Å beneath it as cut", "half a plane of As, with 2 In at 1.52 Å beneath it as cut"]}, "method": {"name": "r²SCAN+rVV10 on a slab", "program": "dft", "known_error": "In our r²SCAN tests, work functions were 0.2 eV too low on average and up to 0.7 (37 faces of 16 crystals), and five elements' mean surface energies within 21% of measurement; compounds' are untested."}, "notes": ["The surface stress is rough: in our test on one face of a metal, it went from 0.8 to 1.9 N/m with the mesh and the thickness.", "The cut leaves half of one plane on each side, and a face that ends in a whole plane can have very different values.", "The cut breaks 5.4 In–As (2.64 Å), 2.7 Cd–As (2.64 Å) and 2.7 Sn–As (2.61 Å) bonds per nm², for the two new faces together.", "The slab's two sides differ, so its energy and stress are their means, and any pair of numbers is in the order of the terminations.", "The slab is bare and stoichiometric. A learned potential (PET-OMat) chose its cut and starting positions, from which r²SCAN+rVV10 relaxed it, with its middle held. A reconstruction may have been missed, and no other thickness was tried.", "The values leave out spin–orbit coupling."], "caution": "Some of these results are doubtful; see the notes after them.", "structure": {"cell": {"a": 6.101, "c": 12.059}, "sites": [["Cd", "2a", 0, 0, 0], ["In", "4d", 0, 0.5, 0.25], ["Sn", "2b", 0, 0, 0.5], ["As", "8i", 0.248, 0.248, 0.3757]], "relaxed_in": "r²SCAN+rVV10", "starting_structure": "a calculated one, made by putting other elements into a structure from the Materials Project or the Crystallography Open Database and relaxing it with the learned potential PET-OMat", "slab": {"atoms": 48, "thickness_A": 18.1, "surface_cell": {"a": 6.1, "b": 12.2, "gamma": 90.0}}}, "values": {"mean_surface_energy_J_per_m2": 0.84, "work_function_eV": null, "mean_tensile_surface_stress_averaged_over_directions_N_per_m": 1.0, "outer_atoms_move_out_from_slab_middle_A": [{"As": 0.15}, {"As": 0.1}]}, "ground_state": {"method": "r²SCAN+rVV10", "program": "dft", "energy_above_hull_meV_per_atom": 1, "magnetic_order": "none"}, "notes_on_the_results": {"notes": ["The crystal has next to no gap, but the slab has one of 0.83 eV, and its Fermi level is taken at the middle of that. So its levels are unreliable, and aren't given as values.", "Relaxing forms new As–As bonds of 2.48 Å.", "It moves In atoms by up to 1.4 Å, so the values are of a face that has rearranged, and may no longer end as it was cut.", "Another cut of this face gives 0.86 J/m², as the mean of its two sides.", "Another cut of this face gives 0.84 J/m².", "The remaining notes are on the crystal's structure and ground state.", "The ground state's bands, in r²SCAN+rVV10, touch or overlap only slightly, and that functional can close a real gap."]}, "run_times": {"this_property": ["The learned potential PET-OMat, first guess at the structure, which DFT may not use (8 atoms): 7 s on 4 vCPUs (AMD EPYC).", "The learned potential PET-OMat, screening and relaxations of candidate slabs, 3 runs (at most 112 atoms): from 57 s (1 face) to 4.4 min (13 faces) on 16 vCPUs (AMD EPYC), summing to 6.4 min.", "r²SCAN+rVV10 relaxation in a fixed cell, 6 runs (cell with vacuum): from 39 s (24 atoms, 36 k-points, 4 steps) to 6.2 min (48 atoms, 18 k-points, 15 steps) on 16 vCPUs (AMD EPYC), summing to 17 min.", "r²SCAN+rVV10 single point, 12 runs: from 21 s (8 atoms, 1,024 k-points) to 2.7 min (48 atoms, 45 k-points, cell with vacuum) on 16 vCPUs (AMD EPYC), summing to 15 min.", "r²SCAN+rVV10 single point with band energies, 5 runs (cell with vacuum): from 42 s (24 atoms, 81 k-points, bands at 16 k-points) to 4.0 min (48 atoms, 45 k-points, bands at 17 k-points) on 16 vCPUs (AMD EPYC), summing to 13 min.", "Together these used 14 vCPU-hours.", "These runs were for 6 cuts of its faces together."]}}